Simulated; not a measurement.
{"series": "Core levels after adsorption of the methylaluminium chlorides on bare Co(0001)", "what_changes": "the number of Cl", "about": "These values are gathered from the members' own records, and the series may have further members that aren't given here. A pair of members is compared in the methods that have both. The methods disagree on it if two put it in opposite orders, each by more than any stated margin, and it's otherwise too close to tell if one is within that margin. Signs are counted likewise. A percentage is null where the mean size is within the margin. Agreement between methods doesn't show that they're right.", "quantities": [{"quantity": "Al 2p3/2 binding energy from the Fermi level, in eV", "methods_and_checks": ["Plane-wave PAW DFT in VASP 6.6.1, as the difference of total energies with and without a core hole, corrected on a surface for the hole's periodic images. Each functional takes the same structure, which r²SCAN+rVV10 in our DFT code relaxed, mostly from a learned potential's proposal. Each element's binding energies are tied to one measured line, so the functionals' agreement on their size shows little, and it's their changes between members that test them. The runs have a frozen core, and on our test molecules r²SCAN's 2p shifts of Al, Si, P and S were on average 6 to 7% larger than all-electron PySCF's, by up to 0.6 eV, and some metals' were off by as large a share or more. A small shift whose initial- and final-state parts nearly cancel can be off by a larger one. A member with unlike atoms of an element gives the sort that its note names. Unless the quantity names an element, that atom can be of another element from one member to the next, as the one that binds comes first. Outside metals each face has its own zero, its vacuum level, so a change of binding energy between faces includes that of their potentials, and spectra wouldn't show it as it stands. Members can differ in their site and coverage, and their own records have the known errors."], "members": [{"member": "AlMe2Cl", "note": "2p3/2 of Al in AlMe2Cl, bonded to C and Cl, and to 3 Co of the surface; its own record has a doubt; its sort is unchecked against measurements", "r²SCAN": 73.16, "RPBE": 73.14, "PBEsol": 73.08}, {"member": "AlCl3", "note": "2p3/2 of Al in AlCl3, bonded to 3 Cl, and to Co of the surface; its sort is unchecked against measurements", "r²SCAN": 73.82, "RPBE": 73.8, "PBEsol": 73.7}], "agreement": {"margin": 0.1, "all methods": {"on_each_member's_sign": {"agree": 2, "disagree": 0}, "on_each_pair's_order": {"agree": 1, "disagree": 0}}, "RPBE against r²SCAN": {"on_each_member's_sign": {"agree": 2, "disagree": 0}, "on_each_pair's_order": {"agree": 1, "disagree": 0}, "mean_difference": -0.02, "mean_absolute_difference_as_percent_of_the_mean_size": 0.0, "mean_absolute_difference_in_changes_between_members_as_percent_of_their_mean_size": 0.0}, "PBEsol against r²SCAN": {"on_each_member's_sign": {"agree": 2, "disagree": 0}, "on_each_pair's_order": {"agree": 1, "disagree": 0}, "mean_difference": -0.1, "mean_absolute_difference_as_percent_of_the_mean_size": 0.1, "mean_absolute_difference_in_changes_between_members_as_percent_of_their_mean_size": 6.1}}}, {"quantity": "shift of the named atom's line from the free molecule's, in eV", "methods_and_checks": ["Plane-wave PAW DFT in VASP 6.6.1, as the difference of total energies with and without a core hole, corrected on a surface for the hole's periodic images. Each functional takes the same structure, which r²SCAN+rVV10 in our DFT code relaxed, mostly from a learned potential's proposal. Each element's binding energies are tied to one measured line, so the functionals' agreement on their size shows little, and it's their changes between members that test them. The runs have a frozen core, and on our test molecules r²SCAN's 2p shifts of Al, Si, P and S were on average 6 to 7% larger than all-electron PySCF's, by up to 0.6 eV, and some metals' were off by as large a share or more. A small shift whose initial- and final-state parts nearly cancel can be off by a larger one. A member with unlike atoms of an element gives the sort that its note names. Unless the quantity names an element, that atom can be of another element from one member to the next, as the one that binds comes first. Outside metals each face has its own zero, its vacuum level, so a change of binding energy between faces includes that of their potentials, and spectra wouldn't show it as it stands. Members can differ in their site and coverage, and their own records have the known errors."], "members": [{"member": "AlMe2Cl", "note": "2p3/2 of Al in AlMe2Cl, bonded to C and Cl, and to 3 Co of the surface; counted from free AlMe2Cl's Al bonded to 2 C and Cl; its own record has a doubt; its sort is unchecked against measurements", "r²SCAN": -2.28, "RPBE": -2.41, "PBEsol": -2.18}, {"member": "AlCl3", "note": "2p3/2 of Al in AlCl3, bonded to 3 Cl, and to Co of the surface; counted from free AlCl3's Al bonded to 3 Cl; its sort is unchecked against measurements", "r²SCAN": -3.81, "RPBE": -3.81, "PBEsol": -3.6}], "agreement": {"margin": 0.1, "all methods": {"on_each_member's_sign": {"agree": 2, "disagree": 0}, "on_each_pair's_order": {"agree": 1, "disagree": 0}}, "RPBE against r²SCAN": {"on_each_member's_sign": {"agree": 2, "disagree": 0}, "on_each_pair's_order": {"agree": 1, "disagree": 0}, "mean_difference": -0.065, "mean_absolute_difference_as_percent_of_the_mean_size": 2.1, "mean_absolute_difference_in_changes_between_members_as_percent_of_their_mean_size": 8.5}, "PBEsol against r²SCAN": {"on_each_member's_sign": {"agree": 2, "disagree": 0}, "on_each_pair's_order": {"agree": 1, "disagree": 0}, "mean_difference": 0.155, "mean_absolute_difference_as_percent_of_the_mean_size": 5.1, "mean_absolute_difference_in_changes_between_members_as_percent_of_their_mean_size": 7.2}}}, {"quantity": "Cl 2p3/2 binding energy from the Fermi level, in eV", "methods_and_checks": ["Plane-wave PAW DFT in VASP 6.6.1, as the difference of total energies with and without a core hole, corrected on a surface for the hole's periodic images. Each functional takes the same structure, which r²SCAN+rVV10 in our DFT code relaxed, mostly from a learned potential's proposal. Each element's binding energies are tied to one measured line, so the functionals' agreement on their size shows little, and it's their changes between members that test them. The runs have a frozen core, and on our test molecules r²SCAN's 2p shifts of Al, Si, P and S were on average 6 to 7% larger than all-electron PySCF's, by up to 0.6 eV, and some metals' were off by as large a share or more. A small shift whose initial- and final-state parts nearly cancel can be off by a larger one. A member with unlike atoms of an element gives the sort that its note names. Unless the quantity names an element, that atom can be of another element from one member to the next, as the one that binds comes first. Outside metals each face has its own zero, its vacuum level, so a change of binding energy between faces includes that of their potentials, and spectra wouldn't show it as it stands. Members can differ in their site and coverage, and their own records have the known errors."], "members": [{"member": "AlMe2Cl", "note": "2p3/2 of Cl in AlMe2Cl, bonded to Al, and to 2 Co of the surface; its own record has a doubt; its sort is unchecked against measurements", "r²SCAN": 198.84, "RPBE": 198.8, "PBEsol": 198.79}, {"member": "AlCl3", "note": "2p3/2 of Cl in AlCl3, bonded to Al, and to Co of the surface; its sort is unchecked against measurements", "r²SCAN": 198.6, "RPBE": 198.66, "PBEsol": 198.63}], "agreement": {"margin": 0.1, "all methods": {"on_each_member's_sign": {"agree": 2, "disagree": 0}, "on_each_pair's_order": {"agree": 1, "disagree": 0}}, "RPBE against r²SCAN": {"on_each_member's_sign": {"agree": 2, "disagree": 0}, "on_each_pair's_order": {"agree": 1, "disagree": 0}, "mean_difference": 0.01, "mean_absolute_difference_as_percent_of_the_mean_size": 0.0, "mean_absolute_difference_in_changes_between_members_as_percent_of_their_mean_size": 41.7}, "PBEsol against r²SCAN": {"on_each_member's_sign": {"agree": 2, "disagree": 0}, "on_each_pair's_order": {"agree": 1, "disagree": 0}, "mean_difference": -0.01, "mean_absolute_difference_as_percent_of_the_mean_size": 0.0, "mean_absolute_difference_in_changes_between_members_as_percent_of_their_mean_size": 33.3}}}, {"quantity": "shift from the substrate's own line, of a surface atom that the species has changed, in eV", "methods_and_checks": ["Plane-wave PAW DFT in VASP 6.6.1, as the difference of total energies with and without a core hole, corrected on a surface for the hole's periodic images. Each functional takes the same structure, which r²SCAN+rVV10 in our DFT code relaxed, mostly from a learned potential's proposal. Each element's binding energies are tied to one measured line, so the functionals' agreement on their size shows little, and it's their changes between members that test them. The runs have a frozen core, and on our test molecules r²SCAN's 2p shifts of Al, Si, P and S were on average 6 to 7% larger than all-electron PySCF's, by up to 0.6 eV, and some metals' were off by as large a share or more. A small shift whose initial- and final-state parts nearly cancel can be off by a larger one. A member with unlike atoms of an element gives the sort that its note names. Unless the quantity names an element, that atom can be of another element from one member to the next, as the one that binds comes first. Outside metals each face has its own zero, its vacuum level, so a change of binding energy between faces includes that of their potentials, and spectra wouldn't show it as it stands. Members can differ in their site and coverage, and their own records have the known errors."], "members": [{"member": "AlMe2Cl", "note": "2p3/2 of surface Co bonded to 9 Co, and to C and Al of the species; its own record has a doubt; its sort is unchecked against measurements", "r²SCAN": -0.02, "RPBE": -0.01, "PBEsol": -0.03}, {"member": "AlCl3", "note": "2p3/2 of surface Co bonded to 9 Co, and to Al of the species; its own record has a doubt; its sort is unchecked against measurements", "r²SCAN": -0.09, "RPBE": -0.09, "PBEsol": -0.13}], "agreement": {"margin": 0.1, "all methods": {"on_each_member's_sign": {"agree": 0, "disagree": 0, "too_close_to_tell": 2}, "on_each_pair's_order": {"agree": 0, "disagree": 0, "too_close_to_tell": 1}}, "RPBE against r²SCAN": {"on_each_member's_sign": {"agree": 0, "disagree": 0, "too_close_to_tell": 2}, "on_each_pair's_order": {"agree": 0, "disagree": 0, "too_close_to_tell": 1}, "mean_difference": 0.005, "mean_absolute_difference_as_percent_of_the_mean_size": null, "mean_absolute_difference_in_changes_between_members_as_percent_of_their_mean_size": null}, "PBEsol against r²SCAN": {"on_each_member's_sign": {"agree": 0, "disagree": 0, "too_close_to_tell": 2}, "on_each_pair's_order": {"agree": 0, "disagree": 0, "too_close_to_tell": 1}, "mean_difference": -0.025, "mean_absolute_difference_as_percent_of_the_mean_size": null, "mean_absolute_difference_in_changes_between_members_as_percent_of_their_mean_size": null}}}]}